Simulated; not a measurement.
{"formula": "K2Li2PuS4", "space_group": "C2/m", "property": "magnetic ordering temperature, exchange couplings and magnons", "method": {"name": "r²SCAN linear response, with a classical Monte Carlo", "program": "The DFT code and UppASD 6.0.2", "known_error": "Our tests had too few crystals with such spins to give its error."}, "notes": ["These values belong to the calculated collinear order, which may well not be the real one, and another order would have others.", "The spins are turned slightly, with all the electrons free to relax, and the energy is mapped on E = −Σ J e·e over pairs of unit vectors, so a positive J favours parallel spins.", "The response is on a k-mesh of 64 points, with 192 empty bands and a smearing of 0.05 eV.", "The Curie–Weiss temperature is much rougher than an ordering temperature, and can have the wrong sign where couplings compete.", "With the same couplings, quantum spins S would have mean-field and Curie–Weiss temperatures (S + 1)/S times as large as these classical ones.", "The remaining notes are on the crystal's structure and ground state.", "A partly filled 5f shell has several states in r²SCAN, and a calculation can end in one that is up to 0.1 eV per atom above the lowest, with another gap and another ranking of the magnetic orders.", "r²SCAN puts the filled 5f levels of plutonium too high and the empty ones too low, so the real gap may be much wider than r²SCAN's.", "With spin–orbit coupling a gap in r²SCAN is usually too narrow, so it needn't be nearer the real one than the gap without.", "r²SCAN can choose the wrong magnetic order, or give one to a crystal that really has none."], "caution": "Some of these results are doubtful; see the notes after them.", "values": {"neel_temperature_K": null}, "structure": {"cell": {"a": 14.696, "b": 4.075, "c": 7.438, "beta": 110.31}, "sites": [["K", "4i", 0.1379, 0, 0.5618], ["Li", "4i", 0.3179, 0, 0.012], ["Pu", "2a", 0, 0, 0], ["S", "4i", 0.1949, 0, 0.1692], ["S", "4i", 0.4833, 0, 0.2305]], "relaxed_in": "r²SCAN", "starting_structure": "a calculated one from the Alexandria database"}, "ground_state": {"method": "r²SCAN", "program": "dft", "energy_above_hull_meV_per_atom": 3, "magnetic_order": "antiferromagnetic"}, "notes_on_the_results": {"notes": ["Because of the f moments of Pu, none of the figures below is given as a value.", "In this calculation it is an insulator. Its spins are Pu 3.98 μB, with what they induce around them. Spin–orbit coupling is left out, and the functional describes the f moments of Pu badly, so what follows may be far from the truth.", "The chief couplings in meV, each with the first atom's number of such neighbours and how their spins lie: Pu–Pu +2.12 (2 at 4.07 Å, opposed), −0.41 (2 at 7.44 Å, opposed), +0.36 (4 at 7.63 Å, half opposed).", "All of one atom's couplings add up to: Pu −3.29 meV. In such a sum each counts as positive where it favours this order. The model fades them out between 7 and 14 Å, and each sum is of the faded ones, though the chief couplings are given whole. Pairs that the crystal's symmetry relates have different couplings in this order, which no Heisenberg model on a rigid lattice would give. The couplings are therefore averaged, and then add up to: Pu −3.40 meV. In the model, parallel spins lie 4.2 meV per spin below this order, with the structure held.", "Cooled in UppASD, the model ends in another collinear order, 4.8 meV per spin below this order. In that state the Pu–Pu pairs at 4.07 Å that are opposed in this order have a mean cosine of +1.00, and the Pu–Pu pairs at 7.63 Å that are opposed in this order have a mean cosine of +1.00. That is for the averaged couplings. With those that were calculated, a small turn lowers this order's energy markedly, so a canted state or another order may lie lower.", "In a classical Monte Carlo (UppASD) the cooled state orders at 14 K, against 24 K in mean field. That state isn't the collinear order that was calculated. Couplings from small turns may not hold so far from the calculated order, so they suggest only that turning some spins would lower it. The Curie–Weiss temperature is +19 K for these classical spins.", "In our tests this response put near neighbours' couplings up to about 4 meV too far in favour of the order that it started from. With couplings as weak as these, that can decide whether the order is stable, and raise its temperature and its magnons' energies and speeds.", "The remaining notes are on the crystal's structure and ground state.", "The ground state's moments on plutonium are the spins alone, without the orbital moments that spin–orbit coupling brings. The real moments on plutonium, and their order, may be quite different, or they may vanish."]}, "run_times": {"this_property": ["r²SCAN single point (18 atoms, 48 k-points, spin-polarised, light settings): 13 s on 16 vCPUs (Intel Xeon).", "r²SCAN single point with exchange couplings (18 atoms, 64 k-points, spin-polarised): 4.0 min on 32 vCPUs (Intel Xeon).", "UppASD, classical Heisenberg Monte Carlo temperature scan with the model's ground state (2 spins and 50 couplings per cell, supercells of some thousands of spins): 19 s on 16 vCPUs (Intel Xeon).", "Together these used 2.3 vCPU-hours."]}}